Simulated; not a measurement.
{"material": "amorphous Sb₂₂Te₅₉Se₁₉", "family": "selector and phase-change alloys", "design": {"base": "Te", "second": "Sb", "second_percent": 22, "third": "Se", "third_percent": 19, "fourth": null, "fourth_percent": 0}, "nominal_atomic_percent": {"Sb": 22.0, "Se": 19.0, "Te": 59.0}, "method": "One cell of this glass, which learned potentials quenched from the melt and DFT then relaxed. One cell's values scatter about the glass's. The melts were cooled under a load, which was chosen to bring six trial glasses near their measured densities. So fast a quench leaves more disorder than a real glass has, and the composition may really crystallise or unmix. VASP then calculated the cells in r²SCAN+rVV10 at one k-point, without spin. A cell counts as relaxed if no force is over 0.15 eV/Å. A learned potential proposes how the ions follow a strain or a field, and directions in which it slides are pinned. That can leave one cell's modulus a fifth too high. The moduli are Voigt's averages, an upper bound. Neighbours are counted within 0.4 Å of the sum of their covalent radii but not across four-membered rings, and their means are over the atoms. The mean bond length averages each kind of bond's median. The formation energy is from the elements' crystals and molecules, whose runs had their own cutoff and k-meshes, with no correction. The electrons' responses are plain r²SCAN's. The spectrum is of independent electrons on a finer mesh, with the empty bands raised by HSE06's shift. Tauc's line is fitted where α is 100,000 to 400,000 per cm. The index is at 1550 nm, from that spectrum alone. The index leaves out the defects' absorption, below the Tauc gap or under 0.25 eV in r²SCAN. A nearly gapless cell's index can be a fifth from the others'.", "check_against_measurements": {"summary": "Against measurements on chalcogenide films and glasses, this method's mean error, and its root-mean-square error in a change, were: density 3% low and 4% (32 cases, and 1 with no value); Young's modulus 14% low and 20% (32 cases); index 7% high and 11% (18 cases); dielectric constant κ 4% high and 24% (8 cases, and 2 with no value); Tauc gap 22% low and 29% (27 cases). Over amorphous materials of all sorts, they were 1% high and 2% for 50 bond lengths, and 1% high and 13% for 53 coordination numbers. Between like materials the Tauc gap did no better than predicting no change. There were too few cases to judge dielectric constant κ. No formation energy or thermal conductivity was compared.", "properties": {"density": {"bar": "met", "least_change_taken_as_resolved": "10%"}, "Young's modulus": {"bar": "missed, with an error in a change of 20%, against a bar of 13% and 44% for predicting no change", "least_change_taken_as_resolved": "22%"}, "refractive index": {"bar": "missed, with an error in a change of 11%, against a bar of 3.5% and 22% for predicting no change", "least_change_taken_as_resolved": "13%"}, "mean bond length": {"bar": "missed, with an error in a change of 2.7% among films, against a bar of 2% and 22% for predicting no change", "least_change_taken_as_resolved": "4%"}, "mean coordination number": {"bar": "missed, with an error in a change of 13% (15% among films), against a bar of 10% and 69% for predicting no change", "least_change_taken_as_resolved": "17%"}}, "failed": {"Tauc gap, between like materials": "an error in a change of 29%, against a bar of 9% and 24% for predicting no change"}}, "atoms_in_the_cell": {"Sb": 22, "Se": 19, "Te": 59}, "density_g_per_cm3": 5.613, "youngs_modulus_gpa": 16.467, "mean_coordination": 2.54, "mean_bond_length_angstrom": 2.804, "formation_energy_ev_per_atom": 0.018, "bulk_modulus_gpa": 16.502, "shear_modulus_gpa": 6.173, "failures": [], "structure_from_the_learned_potential": {"cubic_cell_side_angstrom": 14.893, "positions_angstrom": {"Sb": [[12.079, 5.414, 9.143], [12.181, 14.832, 5.74], [6.782, 1.826, 10.625], [3.464, 2.218, 6.974], [4.45, 1.558, 13.626], [10.907, 4.775, 5.021], [5.497, 8.877, 2.595], [14.316, 10.629, 1.855], [3.301, 6.667, 5.172], [14.561, 3.396, 6.384], [7.32, 2.682, 6.756], [5.228, 12.801, 11.468], [2.872, 9.708, 7.803], [1.965, 10.615, 11.513], [8.914, 1.935, 14.083], [0.655, 14.508, 3.507], [9.694, 7.749, 11.404], [0.614, 1.751, 14.407], [10.763, 7.595, 1.994], [5.378, 12.867, 2.768], [11.983, 1.531, 1.712], [7.133, 12.593, 7.005]], "Se": [[8.735, 3.317, 11.849], [1.542, 8.485, 5.822], [12.428, 6.924, 0.061], [11.484, 5.898, 11.829], [2.63, 3.247, 14.826], [4.292, 10.392, 10.432], [1.709, 4.045, 7.949], [5.714, 8.188, 5.113], [14.435, 2.448, 1.767], [5.695, 6.497, 1.672], [0.711, 9.573, 9.415], [11.243, 7.81, 8.527], [13.33, 5.646, 6.622], [5.719, 1.024, 5.447], [6.754, 0.134, 12.614], [12.372, 2.651, 4.264], [12.149, 6.806, 4.004], [5.282, 3.751, 8.034], [4.598, 2.982, 11.428]], "Te": [[13.738, 12.776, 11.8], [5.705, 6.77, 13.023], [6.443, 1.94, 2.521], [1.431, 13.686, 0.522], [1.691, 11.967, 4.287], [11.475, 1.508, 10.453], [1.05, 4.712, 4.234], [5.045, 10.806, 5.527], [6.312, 7.795, 8.885], [0.145, 6.202, 9.941], [14.357, 10.278, 14.038], [8.356, 12.953, 4.421], [1.82, 8.19, 13.168], [9.04, 14.25, 1.303], [4.527, 10.828, 14.074], [9.025, 14.589, 8.12], [12.023, 0.673, 13.677], [9.453, 13.638, 10.735], [3.101, 7.022, 2.157], [6.521, 3.32, 0.062], [11.581, 10.299, 2.404], [3.19, 2.981, 4.24], [7.019, 5.784, 10.675], [5.013, 14.302, 9.0], [9.204, 4.481, 8.76], [7.114, 5.116, 5.209], [7.725, 11.465, 10.921], [6.732, 12.617, 0.123], [3.721, 7.018, 8.358], [11.731, 2.154, 7.717], [14.006, 7.291, 12.228], [13.546, 11.001, 6.207], [13.664, 14.748, 9.856], [0.242, 3.418, 10.634], [4.198, 0.383, 1.757], [14.653, 6.127, 0.937], [2.364, 14.326, 12.367], [3.01, 11.491, 1.482], [9.439, 0.572, 4.841], [0.321, 14.858, 6.485], [3.771, 13.542, 5.37], [9.182, 6.716, 6.904], [8.084, 9.809, 14.646], [3.224, 6.071, 11.969], [11.407, 12.499, 7.157], [11.039, 9.926, 12.68], [2.36, 0.029, 9.646], [8.8, 7.074, 14.068], [13.762, 3.577, 13.054], [9.569, 9.359, 5.471], [8.581, 10.345, 7.885], [12.926, 13.634, 3.034], [0.506, 12.33, 7.813], [0.232, 8.052, 2.853], [10.626, 3.865, 0.499], [8.851, 4.571, 2.901], [8.274, 9.731, 2.608], [10.816, 13.15, 14.389], [12.414, 10.725, 10.435]]}}, "structure_relaxed_by_dft": {"cubic_cell_side_angstrom": 15.13, "positions_angstrom": {"Sb": [[12.523, 5.583, 9.282], [12.323, 15.086, 5.87], [6.912, 1.691, 10.844], [3.577, 2.414, 7.188], [4.624, 1.518, 13.852], [11.194, 4.736, 5.006], [5.607, 8.983, 2.501], [14.493, 10.735, 1.862], [3.235, 6.838, 5.146], [14.946, 3.582, 6.454], [7.433, 2.897, 6.835], [5.18, 12.905, 11.65], [2.815, 9.748, 7.909], [1.786, 10.74, 11.551], [9.041, 2.012, 14.322], [0.713, 14.931, 3.64], [10.068, 7.733, 11.363], [0.658, 1.696, 14.254], [10.91, 7.584, 1.96], [5.483, 13.16, 3.137], [12.225, 1.583, 1.752], [7.234, 12.616, 7.278]], "Se": [[8.958, 3.201, 12.033], [1.493, 8.637, 5.859], [12.67, 6.868, 0.099], [11.864, 5.943, 12.033], [2.631, 3.211, 14.778], [4.174, 10.59, 10.569], [1.789, 4.3, 8.008], [5.678, 8.451, 5.08], [14.764, 2.199, 1.504], [5.617, 6.565, 1.702], [0.661, 9.537, 9.516], [11.508, 7.987, 8.89], [13.603, 5.773, 6.678], [5.786, 1.377, 5.477], [6.877, 15.126, 12.873], [12.75, 2.806, 4.057], [12.286, 6.909, 4.043], [5.488, 3.792, 8.347], [4.818, 2.96, 11.674]], "Te": [[13.78, 13.02, 11.91], [5.771, 6.925, 13.33], [6.742, 1.977, 2.444], [1.396, 14.02, 0.854], [1.768, 12.391, 4.489], [11.431, 1.45, 10.828], [1.156, 4.652, 4.172], [4.986, 10.98, 5.591], [6.338, 7.995, 9.025], [0.245, 6.342, 10.196], [14.662, 10.618, 14.262], [8.378, 12.998, 4.667], [1.809, 8.525, 13.495], [9.244, 14.389, 1.222], [4.503, 11.532, 14.278], [9.178, 14.624, 8.234], [12.003, 0.696, 13.72], [9.366, 13.73, 10.865], [3.014, 7.311, 2.179], [6.618, 3.452, 0.056], [11.721, 10.319, 2.154], [3.537, 3.11, 4.456], [6.903, 6.102, 10.929], [5.028, 14.623, 9.168], [9.616, 4.441, 8.912], [7.428, 5.368, 5.307], [7.694, 11.521, 10.953], [6.88, 12.754, 0.425], [3.802, 7.097, 8.361], [11.355, 2.45, 7.958], [14.21, 7.356, 12.471], [13.814, 11.092, 6.382], [13.712, 15.098, 10.055], [0.166, 3.495, 10.702], [4.475, 0.494, 1.831], [14.896, 6.219, 1.047], [2.689, 14.47, 12.546], [3.02, 11.946, 1.764], [9.51, 0.397, 4.775], [0.183, 15.035, 6.753], [3.846, 13.91, 5.618], [9.496, 6.765, 6.948], [8.167, 9.665, 14.868], [3.197, 6.219, 12.593], [11.623, 12.633, 7.115], [11.183, 9.982, 12.697], [2.455, 0.179, 9.929], [8.964, 7.081, 14.277], [13.978, 3.572, 13.146], [9.872, 9.359, 5.592], [8.751, 10.323, 7.987], [13.185, 13.985, 3.369], [0.494, 12.477, 7.954], [0.156, 8.186, 2.932], [10.865, 3.904, 0.505], [9.157, 4.637, 2.844], [8.445, 9.598, 2.606], [10.93, 13.347, 14.432], [12.513, 10.97, 10.496]]}}, "run_times": ["melt and quench on a learned NEP in LAMMPS, and an anneal on PET-MAD-S 1.6, 6 runs (100 atoms): 674 to 760 s each on 4 vCPUs (Intel Xeon).", "r²SCAN+rVV10 relaxation in VASP, 6 runs (100 atoms): 1,064 to 3,123 s each on 16 vCPUs (AMD EPYC, Intel Xeon).", "a step, with no result, 4 runs: 128 to 150 s each on 16 vCPUs (AMD EPYC, Intel Xeon).", "r²SCAN+rVV10 elastic constants in VASP, 6 runs (100 atoms): 889 to 2,333 s each on 16 vCPUs (AMD EPYC, Intel Xeon).", "HSE06 levels in VASP, 4 runs (100 atoms): 207 to 260 s each on 16 vCPUs (AMD EPYC, Intel Xeon).", "r²SCAN optical spectrum in VASP, 4 runs (100 atoms): 526 to 843 s each on 16 vCPUs (AMD EPYC, Intel Xeon)."]}